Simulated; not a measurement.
{"formula": "Tl2Ca2US6", "space_group": "C2/m", "property": "Bader charges", "method": {"name": "r²SCAN+rVV10, with Bader's analysis of the density", "program": "our DFT code", "known_error": "In our tests on over 100 crystals, our DFT code's and VASP's mean charges of an element differed by 0.01 e in the median, and by about 0.3 e at most, in perchlorates, where our DFT code's match a calculation with all the electrons."}, "notes": ["A Bader charge is not an oxidation state: in a salt it's usually smaller, and in an alloy it also counts how the atoms share the space.", "Our own script averages the atoms' charges, and gives any maximum of the density on a bond between two like atoms of a non-metal or metalloid to those atoms.", "The values leave out spin–orbit coupling.", "The remaining notes are on the crystal's structure and ground state.", "Without spin–orbit coupling, a narrow gap in r²SCAN+rVV10 of a compound of Sb, Te, Hg or Tl can be too wide as well as too narrow.", "With spin–orbit coupling a gap in r²SCAN+rVV10 is usually too narrow, so it needn't be nearer the real one than the gap without."], "structure": {"cell": {"a": 6.944, "b": 11.933, "c": 7.691, "beta": 108.1}, "sites": [["Tl", "4g", 0, 0.1724, 0], ["Ca", "4h", 0, 0.334, 0.5], ["U", "2c", 0, 0, 0.5], ["S", "4i", 0.2321, 0, 0.2963], ["S", "8j", 0.2201, 0.1525, 0.6988]], "relaxed_in": "r²SCAN+rVV10", "starting_structure": "a calculated one from the Alexandria database"}, "values": {"mean_charges_e": {"Tl": 0.64, "Ca": 1.51, "U": 2.18, "S": -1.08}, "mean_basin_volumes_Å3": {"Tl": 31.0, "Ca": 13.4, "U": 17.3, "S": 31.6}}, "ground_state": {"method": "r²SCAN+rVV10", "program": "our DFT code", "energy_above_hull_meV_per_atom": 60, "magnetic_order": "none"}, "notes_on_the_results": {"notes": ["The basins leave out 2% of the cell, where the density is under 0.001 electrons per bohr³."]}, "run_times": {"this_property": ["Our DFT code, r²SCAN+rVV10 single point with Bader charges (11 atoms, 160 k-points): 12 s on 16 vCPUs (AMD EPYC)."]}}